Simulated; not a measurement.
{"formula": "RbK3Pa2Se6", "space_group": "C2/m", "property": "refractive index and optical absorption", "method": {"name": "r²SCAN+rVV10 by independent particles, moved to HSE06's gap, without excitons, local fields, phonons or spin–orbit coupling", "program": "dft", "known_error": "We have no test on magnets, and in our tests on 54 other crystals with direct gaps over 1.2 eV, it missed the refractive index measured below the gap by 3% on average."}, "notes": ["Spin–orbit coupling, which is left out, splits a partly filled f shell, and may change the gap and this spectrum markedly.", "The onsets share the error of HSE06's gap. We have no test on such magnets, and in our tests on four magnetic dioxides of actinides HSE06 missed the measured gap by 0.3 eV on average.", "The remaining notes are on the crystal's structure and ground state.", "Few compounds of Pa have been made, so a missing competing phase is likelier than usual.", "A partly filled 5f shell has several states in r²SCAN, and a calculation can end in one that is up to 0.1 eV per atom above the lowest, with another gap and another ranking of the magnetic orders.", "r²SCAN puts the filled 5f levels of protactinium too high and the empty ones too low, so the real gap may be much wider than r²SCAN's.", "With spin–orbit coupling a gap in r²SCAN+rVV10 is usually too narrow, so it needn't be nearer the real one than the gap without.", "r²SCAN+rVV10 can choose the wrong magnetic order, or give one to a crystal that really has none."], "caution": "Some of these results are doubtful; see the notes after them.", "structure": {"cell": {"a": 19.578, "b": 4.349, "c": 9.291, "beta": 103.81}, "sites": [["Rb", "2a", 0, 0, 0], ["K", "2c", 0, 0, 0.5], ["K", "4i", 0.3461, 0, 0.1658], ["Pa", "4i", 0.333, 0, 0.6662], ["Se", "4i", 0.1774, 0, 0.1343], ["Se", "4i", 0.1772, 0, 0.5564], ["Se", "4i", 0.4753, 0, 0.7271]], "relaxed_in": "r²SCAN+rVV10", "starting_structure": "a calculated one from the Alexandria database"}, "values": {"refractive_index_at_long_wavelengths": 2.12, "electronic_permittivity": 4.48, "refractive_index_at_589_nm": 2.24, "refractive_index_at_589_nm_by_polarisation": {"at 17° from c": 2.12, "nearly perpendicular to the ac plane": 2.28, "at 31° from a": 2.31}, "birefringence_at_long_wavelengths": 0.138, "birefringence_at_589_nm": 0.195, "abbe_number": null, "onset_of_direct_absorption_at_1_per_μm_eV": 2.27, "onset_above_band_gap_eV": 0.07, "onset_of_direct_absorption_at_10_per_μm_eV": 4.3, "direct_absorption_at_589_nm_per_μm": 0, "efficiency_of_an_ideal_solar_cell_0.5_μm_thick_by_direct_absorption_percent": 13.1}, "ground_state": {"method": "r²SCAN+rVV10", "program": "dft", "energy_above_hull_meV_per_atom": 49, "magnetic_order": "antiferromagnetic"}, "notes_on_the_results": {"notes": ["Every transition is moved up by 1.46 eV, which makes the least direct gap 2.21 eV, as in HSE06. That is also its band gap, to within 0.02 eV.", "The transition across r²SCAN+rVV10's least direct gap is forbidden or nearly so: its Kane energy 2|p|²/m is under 0.01 eV. The first transition at that point whose mean Kane energy is 1 eV or more lies 3.05 eV higher.", "Some polarisation reaches 1 per μm at 2.24 eV, and at 2.62 eV all of them do, a spread of 0.38 eV. The first polarisation lies at 48° from a and the last at 8° from c, 79° apart.", "Up to 9 eV, the mean ε₂, smoothed by 0.1 eV, has peaks of 0.41 at 2.5 eV, 6.0 at 5.2 eV and 5.3 at 7.5 eV.", "The mean index rises by 0.0299 from 656 to 486 nm, for an Abbe number of 41.4, which doesn't count, since the crystal absorbs at or near those wavelengths.", "Sunlight (AM1.5G) offers 10.6 mA/cm² above the band gap of 2.20 eV, of which a film 500 nm thick on a mirror, with no reflection at its front, absorbs 7.5. With only the radiative loss of a perfect absorber with that gap, a film's efficiency would be 13.1%. That is as uncertain as the absorption near the edge.", "The shift exceeds the gap that it corrects, so the strength of the absorption near the edge is uncertain. Where that absorption is strong, the index is uncertain too, even at long wavelengths. In a magnet one shift for all transitions is crude, and those within an ion's own shell, which colour many such crystals, are missing. With Pa, spin–orbit coupling could lower the edge by anything from almost nothing to about 1.2 eV, and no value from this spectrum is corrected for that. If p, d or f levels of Pa form a band edge, spin–orbit coupling mixes them, which can brighten a weak or forbidden transition, though not one that parity forbids, and can shrink the spread between polarisations. r²SCAN+rVV10 misplaces the f levels of Pa, so the transitions from or to them are unreliable.", "The remaining notes are on the crystal's structure and ground state.", "The ground state's moments on protactinium are the spins alone, without the orbital moments that spin–orbit coupling brings. The real moments on protactinium, and their order, may be quite different, or they may vanish.", "The ground state's band edges weren't searched for again with spin–orbit coupling, so its gap with that may be too wide."]}, "run_times": {"this_property": ["HSE06 single point with band energies, 2 runs (24 atoms, 12 k-points, bands at 6 k-points, spin-polarised): 22 to 24 min each on 32 vCPUs (Intel Xeon).", "PBEsol+U single point, 2 runs (24 atoms, 6 k-points, spin-polarised): 25 s to 7.1 min each on 4 vCPUs (Intel Xeon).", "PBEsol+U search for the lowest filling of the orbitals (24 atoms, 6 k-points, spin-polarised, light settings): 17 min on 4 vCPUs (Intel Xeon).", "r²SCAN+rVV10 single point with independent-particle optics, 2 runs (24 atoms, 60 k-points, spin-polarised): 7.5 min (1 k-point for the optics, 87 empty bands) and 3.0 h (181 empty bands, k·p interpolation between the k-points) on 16 vCPUs (Intel Xeon).", "Together these used 76 vCPU-hours."]}}